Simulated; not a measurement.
{"series": "Ru(Me-amd)2(CO)* → Ru(Me-amd)(CO)* + Me-amd* (Me-amd is N,N'-dimethylacetamidinate, C4H9N2), on the clean faces of conductors", "what_changes": "the face", "about": "These values are gathered from the members' own records, and the series may have further members that aren't given here. A pair of members is compared in the methods that have both. The methods disagree on it if two put it in opposite orders, each by more than any stated margin, and it's otherwise too close to tell if one is within that margin. Signs are counted likewise. A percentage is null where the mean size is within the margin. Agreement between methods doesn't show that they're right.", "quantities": [{"quantity": "the reaction's energy, in eV", "methods_and_checks": ["Plane-wave PAW DFT. rev-vdW-DF2 made the structures and vibrations, from starts that learned potentials proposed, and r²SCAN+rVV10, optB88-vdW and RPBE are single points on those structures. optB88-vdW is close kin to rev-vdW-DF2, so their agreement shows little, and RPBE has no dispersion, so it binds large fragments too weakly. A star marks what is adsorbed. Each fragment is alone in its cell on a clean face, where a film that grows is crowded and rough. Energies are electronic, with no zero-point energy unless they say so. Against 9 binding energies of H, O and small molecules on Ru, Rh and Ir, derived from measurements, the mean absolute error was 0.33 eV (29% of the mean size) in rev-vdW-DF2, 0.49 (43%) in r²SCAN+rVV10, 0.33 (29%) in optB88-vdW and 0.29 (25%) in RPBE. In rev-vdW-DF2, all of them were too strong. RPBE's error is mostly that of NH₃ and two alkanes, which it binds too weakly or not at all. In rev-vdW-DF2, 7 differences between them of over 0.2 eV (0.61 on average) were 25% off, and 100% had the right sign. So rev-vdW-DF2 missed our pass mark (0.2 eV and 25%, with differences under 50% off and 85% right in sign). Trends between faces are barely tested. No measured case had a halogen, a precursor or a large ligand, or was on Mo or a compound. In all 26 whole reactions that were checked against tabulated enthalpies (of metal halides, carbonyls and RuO₄), all four methods put the way from the gaseous precursor to the film too far uphill, by a mean 1.6 to 1.9 eV a molecule (47% to 57% of the mean size). Their spread doesn't show this error, and how it's shared among the steps is unknown."], "members": [{"member": "CsCl-type RuSi(110)", "rev-vdW-DF2": -0.18, "r²SCAN+rVV10": -0.27, "optB88-vdW": -0.16, "RPBE": -0.59}, {"member": "Ru(0001)", "rev-vdW-DF2": -0.29, "r²SCAN+rVV10": -0.35, "optB88-vdW": -0.38, "RPBE": -1.02}, {"member": "Ru(10-11)", "rev-vdW-DF2": -0.58, "r²SCAN+rVV10": -0.67, "optB88-vdW": -0.41, "RPBE": -0.35}, {"member": "Ru(10-15)", "rev-vdW-DF2": -0.66, "r²SCAN+rVV10": -0.75, "optB88-vdW": -0.59, "RPBE": -1.09}, {"member": "RuAl(100)", "rev-vdW-DF2": -0.76, "r²SCAN+rVV10": -0.59, "optB88-vdW": -0.8, "RPBE": -1.14}, {"member": "RuAl(110)", "rev-vdW-DF2": -0.07, "r²SCAN+rVV10": -0.02, "optB88-vdW": -0.07, "RPBE": -0.71}], "agreement": {"margin": 0.05, "all methods but RPBE": {"on_each_member's_sign": {"agree": 5, "disagree": 0, "too_close_to_tell": 1}, "on_each_pair's_order": {"agree": 12, "disagree": 2, "too_close_to_tell": 1}}, "all methods": {"on_each_member's_sign": {"agree": 5, "disagree": 0, "too_close_to_tell": 1}, "on_each_pair's_order": {"agree": 9, "disagree": 6}}, "r²SCAN+rVV10 against rev-vdW-DF2": {"on_each_member's_sign": {"agree": 5, "disagree": 0, "too_close_to_tell": 1}, "on_each_pair's_order": {"agree": 13, "disagree": 2}, "mean_difference": -0.0183, "mean_absolute_difference_as_percent_of_the_mean_size": 21.7, "mean_absolute_difference_in_changes_between_members_as_percent_of_their_mean_size": 33.8}, "optB88-vdW against rev-vdW-DF2": {"on_each_member's_sign": {"agree": 6, "disagree": 0}, "on_each_pair's_order": {"agree": 14, "disagree": 0, "too_close_to_tell": 1}, "mean_difference": 0.0217, "mean_absolute_difference_as_percent_of_the_mean_size": 15.4, "mean_absolute_difference_in_changes_between_members_as_percent_of_their_mean_size": 31.9}, "RPBE against rev-vdW-DF2": {"on_each_member's_sign": {"agree": 6, "disagree": 0}, "on_each_pair's_order": {"agree": 10, "disagree": 4, "too_close_to_tell": 1}, "mean_difference": -0.393, "mean_absolute_difference_as_percent_of_the_mean_size": 111.0, "mean_absolute_difference_in_changes_between_members_as_percent_of_their_mean_size": 108.1}}}, {"quantity": "the barrier, as the rise from the reactants to the highest of them, the top and the products, in eV", "methods_and_checks": ["Plane-wave PAW DFT. rev-vdW-DF2 made the structures and vibrations, from starts that learned potentials proposed, and r²SCAN+rVV10, optB88-vdW and RPBE are single points on those structures. optB88-vdW is close kin to rev-vdW-DF2, so their agreement shows little, and RPBE has no dispersion, so it binds large fragments too weakly. A star marks what is adsorbed. Each fragment is alone in its cell on a clean face, where a film that grows is crowded and rough. Energies are electronic, with no zero-point energy unless they say so. Against 15 barriers of small molecules on Ru, Rh, Ir and NiAl, derived from measurements (three are those of functionals that match molecular beams, one of them RPBE), the mean absolute error was 0.41 eV (46% of the mean size) in rev-vdW-DF2, 0.50 (55%) in r²SCAN+rVV10, 0.35 (39%) in optB88-vdW and 0.16 (18%) in RPBE. On average rev-vdW-DF2 put the 7 from the gas 0.56 eV (77%) too low, the 5 splittings on the surface 0.29 eV (31%) too low and the 3 recombinations 0.28 eV (22%) too high. In rev-vdW-DF2, 29 differences between them of over 0.2 eV (0.87 on average) were 58% off, and 86% had the right sign. So rev-vdW-DF2 missed our pass mark (0.2 eV and 25%, with differences under 50% off and 85% right in sign). RPBE met it. Trends between faces are barely tested. No measured case had a halogen, a precursor or a large ligand, or was on Mo or a silicide. In all 26 whole reactions that were checked against tabulated enthalpies (of metal halides, carbonyls and RuO₄), all four methods put the way from the gaseous precursor to the film too far uphill, by a mean 1.6 to 1.9 eV a molecule (47% to 57% of the mean size). Their spread doesn't show this error, and how it's shared among the steps is unknown."], "members": [{"member": "CsCl-type RuSi(110)", "rev-vdW-DF2": 0.62, "r²SCAN+rVV10": 0.65, "optB88-vdW": 0.55, "RPBE": 0.52}, {"member": "Ru(0001)", "rev-vdW-DF2": 0.49, "r²SCAN+rVV10": 0.53, "optB88-vdW": 0.4, "RPBE": 0.07}, {"member": "Ru(10-11)", "rev-vdW-DF2": 0.61, "optB88-vdW": 0.55, "RPBE": 0.41}, {"member": "Ru(10-15)", "rev-vdW-DF2": 0.02, "r²SCAN+rVV10": 0.02, "optB88-vdW": 0.01, "RPBE": 0.0}, {"member": "RuAl(100)", "rev-vdW-DF2": 0.39, "r²SCAN+rVV10": 0.56, "optB88-vdW": 0.35, "RPBE": 0.26}, {"member": "RuAl(110)", "r²SCAN+rVV10": 0.74, "optB88-vdW": 0.55, "RPBE": 0.31}]}]}